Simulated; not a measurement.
{"formula": "KCu3O2(AsO4)2", "space_group": "C2/m", "property": "effective masses", "method": {"name": "r²SCAN without spin–orbit coupling or phonons, as the bare bands' conductivity masses, averaged over each edge's carriers at 300 K", "program": "The DFT code and BoltzTraP2 26.3.1", "known_error": "We have no test on magnets or on bands as narrow as its holes', whose masses depend strongly on the functional, and whose real carriers often hop as small polarons."}, "notes": ["A carrier's mass is the harmonic mean over directions.", "The distance to the next band is the least at one k-point, among the states within 0.1 eV of the edge.", "A density-of-states mass is that of one band with both spins which would hold as many carriers.", "The moments are held in their order, which a real crystal may have lost at 300 K. Another order, even of nearly the same energy, can halve or double a heavy mass.", "Coordinates of k are in the reciprocal axes of the conventional cell.", "The remaining notes are on the crystal's structure and ground state.", "r²SCAN can choose the wrong magnetic order, or give one to a crystal that really has none."], "caution": "Some of these results are doubtful; see the notes after them.", "structure": {"cell": {"a": 9.906, "b": 5.949, "c": 7.931, "beta": 115.65}, "sites": [["K", "2a", 0, 0, 0], ["Cu", "2c", 0, 0, 0.5], ["Cu", "4f", 0.25, 0.25, 0.5], ["As", "4i", 0.4429, 0, 0.238], ["O", "4i", 0.2073, 0, 0.5988], ["O", "4i", 0.2939, 0, 0.282], ["O", "4i", 0.3894, 0, 0.0045], ["O", "8j", 0.0467, 0.2596, 0.3349]], "relaxed_in": "r²SCAN", "starting_structure": "a calculated one from the Materials Project"}, "values": {"electron_mass_mₑ": 2.3, "electron_masses_by_direction_mₑ": {"at 2° from a": 1.3, "along b": 2.4, "at 2° from the normal to the ab plane": 6.6}, "electron_density_of_states_mass_mₑ": 1.5, "effective_density_of_conduction_states_at_300_K_per_cm3": 4.6e+19, "conduction_bottom_at": "zone-boundary point k = (1, 0, 0)", "distance_to_the_next_conduction_band_of_its_spin_eV": 0.52, "distance_to_the_conduction_bottom_of_the_other_spin_eV": 0.11, "hole_mass_mₑ": 4.4, "hole_masses_by_direction_mₑ": {"along b": 1.6, "along [10−1]": 19, "at 13° from [101]": 43}, "hole_density_of_states_mass_mₑ": 4.5, "effective_density_of_valence_states_at_300_K_per_cm3": 2.4e+20, "valence_top_at": "zone-boundary point k = (0, 0, 0.5)", "distance_to_the_next_valence_band_of_its_spin_eV": 0.43, "distance_to_the_valence_top_of_the_other_spin_eV": 0.17}, "ground_state": {"method": "r²SCAN", "program": "dft", "energy_above_hull_meV_per_atom": 104, "magnetic_order": "ferromagnetic", "kind_of_order_is_decided_in_this_method": false}, "notes_on_the_results": {"notes": ["HSE06 puts the valence top at Γ, so the holes' masses may differ from these.", "The gap of these bands, 0.23 eV, is well under HSE06's, 1.89, but HSE06 can overstate the gaps of such compounds, so either may be the nearer.", "The real crystal may be a metal, without these band edges.", "The remaining notes are on the crystal's structure and ground state.", "Started from a learned potential's guess instead, DFT relaxes the crystal into another form, with space group C2/m and 13.32 Å³ per atom, which is 8 meV per atom lower.", "Another structure of this formula, one from the Materials Project in space group C2/m too but with its atoms arranged differently, lies 8 meV per atom below the crystal.", "Without a U, the gap in r²SCAN of a compound with moments on an open d shell can be several times too narrow."]}, "run_times": {"this_property": ["r²SCAN single point with band energies, 5 runs (16 atoms, 240 k-points, spin-polarised): from 28 s (bands at 72 k-points) to 55 s (bands at 320 k-points) on 16 vCPUs (AMD EPYC), summing to 3.2 min.", "BoltzTraP2, band interpolation and Boltzmann transport (16 atoms, 8 bands, 466 irreducible k-points): 9 s on 4 vCPUs (AMD EPYC).", "Together these used 52 vCPU-minutes."]}}